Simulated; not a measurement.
{"formula": "Ba(OH)Cl", "space_group": "Pnma", "property": "orbital make-up of the electronic states", "method": {"name": "r²SCAN, with Löwdin's projections of the states", "program": "our DFT code", "known_error": "In our tests on 61 crystals, our DFT code and VASP agreed within 0.05 eV on a centre and 1 point on a share nine times in ten, but another choice of orbitals often changes a share by 10 to 60% of itself, and typically moves a centre by 0.1 eV, or by 0.3 for an early metal's d and 0.7 for a metal's p."}, "notes": ["Our DFT code projects the states on free atoms' orbitals, made orthogonal by Löwdin's method, and our own script averages over energy, so counts and shares are approximate.", "A shell's centre is the mean energy of the middle 80% of its filled states, over all its element's atoms, and its marks are the means around their 10% and 90% points. Its count includes its share of the bonds, so a formally empty shell has one too.", "What a shell has below the lowest energy that is counted, as in the 2s bands of N, O and F, is left out, so its count can be short.", "Energies are from the valence-band top, and states are counted down to −12 eV, or −17 for Ba 5p. A shell may have gaps between its marks, so its centre is a mean and needn't be a level. Weight in a distant band can pull a mark far out, and the centre too.", "The shares of the highest filled and the lowest empty state are means over any states that are degenerate with them. Those within 0.3 eV can differ, since a flatter band nearby can outweigh that state.", "The rest of the states lies in shells that aren't named, such as most elements' outer s, or in no orbital, as between the atoms. Most metals' empty p shells aren't projected on, so their neighbours' counts and shares take in part of that weight.", "The empty d shell of Ba is projected on for the shares, and not for the counts.", "The d shell of Ba is wide enough to take in part of the neighbours' states, so its weight in the filled states can be too high.", "These states are calculated without spin–orbit coupling, which would split Ba 5p.", "The remaining notes are on the crystal's structure and ground state.", "The gap in r²SCAN is typically 20 to 30% too narrow, by our tests."], "structure": {"cell": {"a": 7.398, "b": 4.709, "c": 8.342}, "sites": [["Ba", "4c", 0.1886, 0.25, 0.1102], ["O", "4c", 0.3369, 0.25, 0.4281], ["H", "4c", 0.2106, 0.25, 0.4577], ["Cl", "4c", 0.493, 0.25, 0.8303]], "relaxed_in": "r²SCAN", "starting_structure": "a calculated one from the Materials Project"}, "values": {"filled_shells": {"Ba 5p": {"electrons_per_atom": 5.9, "centre_eV": -10.21, "lower_mark_eV": -10.4, "upper_mark_eV": -9.6}, "O 2p": {"electrons_per_atom": 5.3, "centre_eV": -1.37, "lower_mark_eV": -4.4, "upper_mark_eV": -0.1}, "H 1s": {"electrons_per_atom": 0.3, "centre_eV": -4.3, "lower_mark_eV": -5.1, "upper_mark_eV": -4.1}, "Cl 3p": {"electrons_per_atom": 5.8, "centre_eV": -1.33, "lower_mark_eV": -2.0, "upper_mark_eV": -0.5}}, "shares_within_0.3_eV_of_the_valence_band_top_percent": {"O 2p": 73, "Cl 3p": 21, "Ba 5d": 3, "the rest": 3}, "shares_within_0.3_eV_of_the_conduction_band_bottom_percent": {"Ba 5d": 69, "H 1s": 4, "O 2p": 3, "Cl 3p": 1, "the rest": 24}, "shares_of_the_highest_filled_state_percent": {"O 2p": 60, "Cl 3p": 36, "Ba 5d": 2, "the rest": 2}, "shares_of_the_lowest_empty_state_percent": {"Ba 5d": 69, "H 1s": 3, "O 2p": 2, "the rest": 25}}, "ground_state": {"method": "r²SCAN", "program": "our DFT code", "energy_above_hull_meV_per_atom": 0, "magnetic_order": "none"}, "notes_on_the_results": {"notes": ["The highest energy at which Ba 5p holds most of the states is −9.90 eV, and the next band begins 5.45 eV above that."]}, "run_times": {"this_property": ["Our DFT code, r²SCAN single point with density of states, 2 runs (16 atoms, 72 k-points, 672-point k-mesh for the density of states): 21 s each on 16 vCPUs (AMD EPYC).", "Of these, the runs added for the analysis of the shells (methods run: r²SCAN) used 5.6 vCPU-minutes.", "Of these, the runs added for the analysis of the band edges (methods run: r²SCAN) used 5.6 vCPU-minutes.", "A calculation may also rest on runs that weren't added for it."]}}